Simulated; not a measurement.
{"formula": "Ag2Au5Zn", "space_group": "I4/mmm", "property": "Mössbauer parameters", "of": {"nucleus": "197Au"}, "method": {"name": "r²SCAN", "program": "dft", "known_error": "Those of linear gold(I) were 11 to 38% too small, and those of square-planar gold(III) up to 1.9 mm/s off, most of all where the measured one is near zero."}, "notes": ["Spin–orbit coupling is left out, which can move the gradients at and beside Au. In our tests it moved some heavy elements' by next to nothing, and Bi's in Bi₂Se₃ by over half."], "values": {"sites": {"Au1": {"isomer_shift_mm_per_s": null, "quadrupole_splitting_mm_per_s": -1.23, "Vzz_1e21_V_per_m2": -11.6, "asymmetry": 0, "Vzz_axis": "along c"}, "Au2": {"isomer_shift_mm_per_s": null, "quadrupole_splitting_mm_per_s": -0.72, "Vzz_1e21_V_per_m2": -6.56, "asymmetry": 0.46, "Vzz_axis": "at right angles to c"}}}, "structure": {"cell": {"a": 4.059, "c": 16.525}, "sites": [["Ag", "4e", 0, 0, 0.2482], ["Au", "2a", 0, 0, 0], ["Au", "8g", 0, 0.5, 0.122], ["Zn", "2b", 0, 0, 0.5]], "relaxed_in": "r²SCAN", "starting_structure": "a calculated one from the Alexandria database"}, "ground_state": {"method": "r²SCAN", "program": "dft", "energy_above_hull_meV_per_atom": 11, "magnetic_order": "none"}, "notes_on_the_results": {"notes": ["The parameters are for atoms at rest. Velocities are for the γ ray of 77.3 keV. The splitting has the sign of eQVzz, for the ground level's tabulated quadrupole moment Q of +547 mb (Stone, IAEA, INDC(NDS)-0833, 2021). A site's number counts its element's sites in the structure's order.", "At Au1 the isomer shift comes out as +0.32 mm/s.", "At Au2 the isomer shift comes out as +0.40 mm/s.", "By Löwdin's projections in the DFT code, Au1's d orbitals hold 9.79 electrons, and dxy + dx²−y² − (dxz + dyz)/2 − dz² is +0.01, with z along the axis of Vzz; Au2's d orbitals hold 9.78 electrons, and dxy + dx²−y² − (dxz + dyz)/2 − dz² is +0.01, with z along the axis of Vzz. These counts move charge from anions to cations, so they compare only between sites with like neighbours, and to about 0.03 electron. A positive imbalance makes Vzz more positive, but uneven p orbitals, which aren't counted, often outweigh it.", "The isomer shift is against a source in Pt, from the density at the nucleus by a straight line that is fitted to the measured shifts of 12 sites. It misses those by nearly a fifth of their range, so the shift isn't given as a value."]}, "run_times": {"this_property": ["r²SCAN single point with electric field gradients (8 atoms, 3,087 k-points): 41 s on 4 vCPUs (Intel Xeon).", "r²SCAN single point with electric field gradients on a coarser k-mesh as a check (8 atoms, 1,600 k-points): 39 s on 4 vCPUs (Intel Xeon).", "r²SCAN single point (8 atoms, 675 k-points): 23 s on 4 vCPUs (AMD EPYC).", "Together these used 6.9 vCPU-minutes."]}}